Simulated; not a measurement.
{"material": "amorphous Hf₀.₈Er₀.₂O₁.₉ on GaN", "family": "amorphous insulators on GaN and silicon carbide", "design": {"channel": "GaN", "host": "Hf", "guest": "Er", "share": 0.2, "nitrogen": 0}, "what": "one periodic stack of amorphous Hf₀.₈Er₀.₂O₁.₉ and GaN(0001), with two interfaces", "formula": "Er8Ga120Hf32H18N120O85", "method": "Quenched from the melt with the learned potential PET-MAD, and partly relaxed in r²SCAN (our DFT code) with the channel's inner planes held. The barriers use this stack's line-up, HSE06 edges for the channel, and dielectric-dependent PBE0 edges for the vibrating glass. The channel is two mirrored halves, whose backs are capped with hydrogen and face each other across a gap.", "check_against_measurements": {"summary": "Barriers for holes were compared with 18 photoemission values from three groups, mostly of simple oxides on GaN. A change of insulator within one group's values was 0.63 eV off, against 1.03 eV for predicting no change, but among the metal oxides alone it was hardly better than predicting no change. Barriers for electrons failed the same check (1.6 eV off, no better than no change), and oxynitrides, the interface's own dipole and the other properties are unchecked.", "properties": {"barrier for holes": {"bar": "missed, with an error in a change of 0.63 eV, where 0.5 was allowed and predicting no change gives 1.03", "least_change_taken_as_resolved": "0.65 eV"}}, "failed": {"barrier for electrons": "an error in a change of 1.63 eV, against a bar of 0.50 and 1.60 for predicting no change"}}, "known_limit": "Against 12 measured cases on GaN and SiC, ten of this method's conduction edges were within about 0.8 eV, as often high as low. MgO's was about 3 eV too low, and that of an oxide of Al and Ti 1.5 eV too high. So a change in the barrier for electrons between insulators was no better than predicting none. Where our DFT code holds a lanthanide's 4f shell in the core, it uses pslibrary's PAW files with an added f projector. That projector was set by agreement with VASP, so a repeat in VASP isn't wholly independent.", "caveats": ["The learned potential treated Er as Y. DFT has Er with its 4f shell in the core, so the edges leave out any 4f levels.", "By our own rule, a cell is partly crystallised if its cations' strongest Bragg peak is over half a perfect crystal's. Glassy ones have 0.15 to 0.4 of it, and some lie between.", "The hybrid's gaps of these glasses can miss those of real films by about 2 eV either way. Silica's is 9.9 eV against a measured 8.9 (Afanas'ev and Stesmans, 2000), and MgO's barriers on GaN are 2.3 eV for holes and 0.1 for electrons, against a measured 1.2 and 2.8 (Supardan and colleagues, 2019)."], "against_photoemission": "This very pair wasn't compared. In the check's HfO₂ on GaN, the barrier for holes is 0.31 eV above the median of 2 series of measurements (whose values span 1.3 eV). This design may miss by another amount.", "quench_ps": 13.8, "partly_crystallised": false, "strongest_bragg_peak_of_the_cations": 0.4, "barriers_ev": {"electrons": 1.734, "holes": 1.347}, "r2scan_gap_at_one_k_point_ev": 2.384, "largest_force_left_ev_angstrom": 0.099, "structure_from_learned_potential": {"lattice_angstrom": [[9.567, 5.524, 0.0], [-9.567, 5.524, 0.0], [0.0, 0.0, 47.458]], "sites_fractional": [["Ga", 0.9993, 0.4987, 0.5912], ["Ga", 0.162, 0.8284, 0.5921], ["Ga", 0.9949, 0.9989, 0.5922], ["Ga", 0.1632, 0.3309, 0.5906], ["Ga", 0.334, 0.6694, 0.591], ["Ga", 0.3271, 0.1601, 0.5914], ["Ga", 0.4936, 0.4931, 0.5919], ["Ga", 0.6635, 0.8335, 0.5896], ["Ga", 0.4995, 0.0053, 0.5913], ["Ga", 0.6672, 0.3336, 0.5914], ["Ga", 0.8279, 0.6677, 0.5912], ["Ga", 0.8284, 0.1654, 0.5903], ["N", 0.1661, 0.6663, 0.5774], ["N", 0.3288, 0.9958, 0.5782], ["N", 0.1627, 0.1631, 0.5777], ["N", 0.3302, 0.4995, 0.5785], ["N", 0.4984, 0.8371, 0.5774], ["N", 0.4964, 0.3274, 0.5781], ["N", 0.658, 0.6624, 0.5775], ["N", 0.831, 0.9999, 0.5771], ["N", 0.665, 0.1682, 0.5771], ["N", 0.8329, 0.5024, 0.5782], ["N", 0.9975, 0.8334, 0.5786], ["N", 0.9973, 0.3309, 0.5774], ["Ga", 0.1668, 0.6669, 0.5366], ["Ga", 0.3327, 0.9993, 0.5368], ["Ga", 0.166, 0.1658, 0.5366], ["Ga", 0.3332, 0.5001, 0.5368], ["Ga", 0.4997, 0.834, 0.5364], ["Ga", 0.4996, 0.3324, 0.5368], ["Ga", 0.6653, 0.6657, 0.5365], ["Ga", 0.8336, 0.0003, 0.5363], ["Ga", 0.6664, 0.1669, 0.5362], ["Ga", 0.8335, 0.5004, 0.5368], ["Ga", 0.0, 0.8336, 0.537], ["Ga", 0.9998, 0.3332, 0.5364], ["N", 0.0, 0.5, 0.523], ["N", 0.1667, 0.8333, 0.523], ["N", 0.0, 0.0, 0.523], ["N", 0.1667, 0.3333, 0.523], ["N", 0.3333, 0.6667, 0.523], ["N", 0.3333, 0.1667, 0.523], ["N", 0.5, 0.5, 0.523], ["N", 0.6667, 0.8333, 0.523], ["N", 0.5, 0.0, 0.523], ["N", 0.6667, 0.3333, 0.523], ["N", 0.8333, 0.6667, 0.523], ["N", 0.8333, 0.1667, 0.523], ["Ga", 0.0, 0.5, 0.4818], ["Ga", 0.1667, 0.8333, 0.4818], ["Ga", 0.0, 0.0, 0.4818], ["Ga", 0.1667, 0.3333, 0.4818], ["Ga", 0.3333, 0.6667, 0.4818], ["Ga", 0.3333, 0.1667, 0.4818], ["Ga", 0.5, 0.5, 0.4818], ["Ga", 0.6667, 0.8333, 0.4818], ["Ga", 0.5, 0.0, 0.4818], ["Ga", 0.6667, 0.3333, 0.4818], ["Ga", 0.8333, 0.6667, 0.4818], ["Ga", 0.8333, 0.1667, 0.4818], ["N", 0.1667, 0.6667, 0.4683], ["N", 0.3333, 1.0, 0.4683], ["N", 0.1667, 0.1667, 0.4683], ["N", 0.3333, 0.5, 0.4683], ["N", 0.5, 0.8333, 0.4683], ["N", 0.5, 0.3333, 0.4683], ["N", 0.6667, 0.6667, 0.4683], ["N", 0.8333, 1.0, 0.4683], ["N", 0.6667, 0.1667, 0.4683], ["N", 0.8333, 0.5, 0.4683], ["N", 0.0, 0.8333, 0.4683], ["N", 1.0, 0.3333, 0.4683], ["Ga", 0.1667, 0.6667, 0.427], ["Ga", 0.3333, 1.0, 0.427], ["Ga", 0.1667, 0.1667, 0.427], ["Ga", 0.3333, 0.5, 0.427], ["Ga", 0.5, 0.8333, 0.427], ["Ga", 0.5, 0.3333, 0.427], ["Ga", 0.6667, 0.6667, 0.427], ["Ga", 0.8333, 1.0, 0.427], ["Ga", 0.6667, 0.1667, 0.427], ["Ga", 0.8333, 0.5, 0.427], ["Ga", 0.0, 0.8333, 0.427], ["Ga", 1.0, 0.3333, 0.427], ["N", 0.0, 0.5, 0.4135], ["N", 0.1667, 0.8333, 0.4135], ["N", 0.0, 0.0, 0.4135], ["N", 0.1667, 0.3333, 0.4135], ["N", 0.3333, 0.6667, 0.4135], ["N", 0.3333, 0.1667, 0.4135], ["N", 0.5, 0.5, 0.4135], ["N", 0.6667, 0.8333, 0.4135], ["N", 0.5, 0.0, 0.4135], ["N", 0.6667, 0.3333, 0.4135], ["N", 0.8333, 0.6667, 0.4135], ["N", 0.8333, 0.1667, 0.4135], ["Ga", 0.0, 0.5, 0.3723], ["Ga", 0.1667, 0.8333, 0.3723], ["Ga", 0.0, 0.0, 0.3723], ["Ga", 0.1667, 0.3333, 0.3723], ["Ga", 0.3333, 0.6667, 0.3723], ["Ga", 0.3333, 0.1667, 0.3723], ["Ga", 0.5, 0.5, 0.3723], ["Ga", 0.6667, 0.8333, 0.3723], ["Ga", 0.5, 0.0, 0.3723], ["Ga", 0.6667, 0.3333, 0.3723], ["Ga", 0.8333, 0.6667, 0.3723], ["Ga", 0.8333, 0.1667, 0.3723], ["N", 0.1667, 0.6667, 0.3588], ["N", 0.3333, 1.0, 0.3588], ["N", 0.1667, 0.1667, 0.3588], ["N", 0.3333, 0.5, 0.3588], ["N", 0.5, 0.8333, 0.3588], ["N", 0.5, 0.3333, 0.3588], ["N", 0.6667, 0.6667, 0.3588], ["N", 0.8333, 1.0, 0.3588], ["N", 0.6667, 0.1667, 0.3588], ["N", 0.8333, 0.5, 0.3588], ["N", 0.0, 0.8333, 0.3588], ["N", 1.0, 0.3333, 0.3588], ["H", 0.3333, 1.0, 0.3373], ["H", 0.1667, 0.1667, 0.3373], ["H", 0.3333, 0.5, 0.3373], ["H", 0.5, 0.8333, 0.3373], ["H", 0.6667, 0.6667, 0.3373], ["H", 0.6667, 0.1667, 0.3373], ["H", 0.8333, 0.5, 0.3373], ["H", 0.0, 0.8333, 0.3373], ["H", 1.0, 0.3333, 0.3373], ["Ga", 0.0009, 0.5086, 0.9989], ["Ga", 0.1668, 0.8318, 0.0037], ["Ga", 0.9994, 0.9924, 0.0021], ["Ga", 0.1653, 0.3337, 0.9995], ["Ga", 0.3362, 0.6716, 0.9981], ["Ga", 0.3316, 0.1681, 0.0013], ["Ga", 0.4962, 0.4966, 0.9982], ["Ga", 0.6686, 0.8366, 0.9989], ["Ga", 0.5016, 0.002, 0.0011], ["Ga", 0.666, 0.3334, 0.9993], ["Ga", 0.8246, 0.6608, 0.0023], ["Ga", 0.8369, 0.171, 0.0018], ["N", 0.1715, 0.6679, 0.0143], ["N", 0.3347, 0.0025, 0.0144], ["N", 0.1632, 0.1656, 0.0137], ["N", 0.3335, 0.5021, 0.0122], ["N", 0.5017, 0.8353, 0.0132], ["N", 0.5002, 0.3336, 0.0134], ["N", 0.6595, 0.6661, 0.0131], ["N", 0.835, 0.0013, 0.0137], ["N", 0.6672, 0.1685, 0.0136], ["N", 0.8304, 0.4971, 0.014], ["N", 0.9956, 0.8252, 0.0155], ["N", 0.0028, 0.3404, 0.0133], ["Ga", 0.1677, 0.6659, 0.0549], ["Ga", 0.3341, 0.0008, 0.0553], ["Ga", 0.1663, 0.167, 0.0548], ["Ga", 0.3339, 0.5008, 0.0538], ["Ga", 0.4999, 0.8329, 0.0543], ["Ga", 0.5008, 0.3341, 0.0545], ["Ga", 0.6648, 0.6665, 0.0544], ["Ga", 0.8329, 0.9997, 0.0548], ["Ga", 0.6667, 0.1673, 0.0548], ["Ga", 0.8334, 0.4991, 0.0548], ["Ga", 0.9992, 0.832, 0.0559], ["Ga", 0.0012, 0.3351, 0.0544], ["N", 0.0, 0.5, 0.0682], ["N", 0.1667, 0.8333, 0.0682], ["N", 0.0, 0.0, 0.0682], ["N", 0.1667, 0.3333, 0.0682], ["N", 0.3333, 0.6667, 0.0682], ["N", 0.3333, 0.1667, 0.0682], ["N", 0.5, 0.5, 0.0682], ["N", 0.6667, 0.8333, 0.0682], ["N", 0.5, 0.0, 0.0682], ["N", 0.6667, 0.3333, 0.0682], ["N", 0.8333, 0.6667, 0.0682], ["N", 0.8333, 0.1667, 0.0682], ["Ga", 0.0, 0.5, 0.1094], ["Ga", 0.1667, 0.8333, 0.1094], ["Ga", 0.0, 0.0, 0.1094], ["Ga", 0.1667, 0.3333, 0.1094], ["Ga", 0.3333, 0.6667, 0.1094], ["Ga", 0.3333, 0.1667, 0.1094], ["Ga", 0.5, 0.5, 0.1094], ["Ga", 0.6667, 0.8333, 0.1094], ["Ga", 0.5, 0.0, 0.1094], ["Ga", 0.6667, 0.3333, 0.1094], ["Ga", 0.8333, 0.6667, 0.1094], ["Ga", 0.8333, 0.1667, 0.1094], ["N", 0.1667, 0.6667, 0.1229], ["N", 0.3333, 1.0, 0.1229], ["N", 0.1667, 0.1667, 0.1229], ["N", 0.3333, 0.5, 0.1229], ["N", 0.5, 0.8333, 0.1229], ["N", 0.5, 0.3333, 0.1229], ["N", 0.6667, 0.6667, 0.1229], ["N", 0.8333, 1.0, 0.1229], ["N", 0.6667, 0.1667, 0.1229], ["N", 0.8333, 0.5, 0.1229], ["N", 0.0, 0.8333, 0.1229], ["N", 1.0, 0.3333, 0.1229], ["Ga", 0.1667, 0.6667, 0.1642], ["Ga", 0.3333, 1.0, 0.1642], ["Ga", 0.1667, 0.1667, 0.1642], ["Ga", 0.3333, 0.5, 0.1642], ["Ga", 0.5, 0.8333, 0.1642], ["Ga", 0.5, 0.3333, 0.1642], ["Ga", 0.6667, 0.6667, 0.1642], ["Ga", 0.8333, 1.0, 0.1642], ["Ga", 0.6667, 0.1667, 0.1642], ["Ga", 0.8333, 0.5, 0.1642], ["Ga", 0.0, 0.8333, 0.1642], ["Ga", 1.0, 0.3333, 0.1642], ["N", 0.0, 0.5, 0.1777], ["N", 0.1667, 0.8333, 0.1777], ["N", 0.0, 0.0, 0.1777], ["N", 0.1667, 0.3333, 0.1777], ["N", 0.3333, 0.6667, 0.1777], ["N", 0.3333, 0.1667, 0.1777], ["N", 0.5, 0.5, 0.1777], ["N", 0.6667, 0.8333, 0.1777], ["N", 0.5, 0.0, 0.1777], ["N", 0.6667, 0.3333, 0.1777], ["N", 0.8333, 0.6667, 0.1777], ["N", 0.8333, 0.1667, 0.1777], ["Ga", 0.0, 0.5, 0.2189], ["Ga", 0.1667, 0.8333, 0.2189], ["Ga", 0.0, 0.0, 0.2189], ["Ga", 0.1667, 0.3333, 0.2189], ["Ga", 0.3333, 0.6667, 0.2189], ["Ga", 0.3333, 0.1667, 0.2189], ["Ga", 0.5, 0.5, 0.2189], ["Ga", 0.6667, 0.8333, 0.2189], ["Ga", 0.5, 0.0, 0.2189], ["Ga", 0.6667, 0.3333, 0.2189], ["Ga", 0.8333, 0.6667, 0.2189], ["Ga", 0.8333, 0.1667, 0.2189], ["N", 0.1667, 0.6667, 0.2324], ["N", 0.3333, 1.0, 0.2324], ["N", 0.1667, 0.1667, 0.2324], ["N", 0.3333, 0.5, 0.2324], ["N", 0.5, 0.8333, 0.2324], ["N", 0.5, 0.3333, 0.2324], ["N", 0.6667, 0.6667, 0.2324], ["N", 0.8333, 1.0, 0.2324], ["N", 0.6667, 0.1667, 0.2324], ["N", 0.8333, 0.5, 0.2324], ["N", 0.0, 0.8333, 0.2324], ["N", 1.0, 0.3333, 0.2324], ["H", 0.3333, 1.0, 0.2539], ["H", 0.1667, 0.1667, 0.2539], ["H", 0.3333, 0.5, 0.2539], ["H", 0.5, 0.8333, 0.2539], ["H", 0.6667, 0.6667, 0.2539], ["H", 0.6667, 0.1667, 0.2539], ["H", 0.8333, 0.5, 0.2539], ["H", 0.0, 0.8333, 0.2539], ["H", 1.0, 0.3333, 0.2539], ["Hf", 0.3141, 0.294, 0.6546], ["O", 0.6405, 0.6778, 0.858], ["Hf", 0.6516, 0.4923, 0.9344], ["O", 0.8888, 0.7549, 0.8064], ["Hf", 0.1684, 0.6393, 0.6539], ["O", 0.5342, 0.387, 0.8476], ["O", 0.646, 0.3265, 0.6864], ["Er", 0.4192, 0.5901, 0.7048], ["O", 0.6711, 0.3345, 0.9594], ["O", 0.8547, 0.2962, 0.7822], ["O", 0.1597, 0.3005, 0.6296], ["O", 0.0716, 0.8991, 0.7493], ["Hf", 0.5187, 0.8505, 0.9352], ["Hf", 0.7395, 0.2251, 0.934], ["Hf", 0.4679, 0.2956, 0.7159], ["Hf", 0.0551, 0.425, 0.7085], ["Hf", 0.8987, 0.4775, 0.8875], ["O", 0.2164, 0.2642, 0.7898], ["Hf", 0.0332, 0.7785, 0.8326], ["O", 0.0803, 0.6212, 0.8261], ["O", 0.3315, 0.8421, 0.6735], ["O", 0.0962, 0.4034, 0.8145], ["O", 0.977, 0.942, 0.9645], ["O", 0.7989, 0.6808, 0.629], ["O", 0.4883, 0.4589, 0.9595], ["O", 0.3433, 0.4936, 0.8479], ["O", 0.2277, 0.5266, 0.6801], ["O", 0.8464, 0.1838, 0.9631], ["O", 0.5042, 0.7743, 0.7346], ["O", 0.8502, 0.8957, 0.7298], ["O", 0.6421, 0.6527, 0.912], ["O", 0.695, 0.0368, 0.9187], ["Hf", 0.1896, 0.0658, 0.7768], ["O", 0.4944, 0.0983, 0.8555], ["Hf", 0.9014, 0.1536, 0.768], ["O", 0.7841, 0.4712, 0.8011], ["O", 0.1496, 0.8725, 0.913], ["O", 0.909, 0.287, 0.6787], ["Hf", 0.7986, 0.8289, 0.655], ["O", 0.7987, 0.6427, 0.9633], ["Er", 0.9577, 0.7033, 0.711], ["O", 0.8254, 0.1733, 0.6296], ["O", 0.3467, 0.7723, 0.8459], ["Hf", 0.2824, 0.791, 0.884], ["O", 0.0419, 0.5949, 0.6877], ["O", 0.3478, 0.1562, 0.6839], ["O", 0.4097, 0.93, 0.9126], ["O", 0.3611, 0.624, 0.7876], ["O", 0.297, 0.1309, 0.6309], ["O", 0.8173, 0.6249, 0.7504], ["Hf", 0.1365, 0.0203, 0.8868], ["Hf", 0.9793, 0.7796, 0.9426], ["O", 0.8684, 0.6151, 0.8586], ["Hf", 0.9239, 0.4194, 0.8181], ["O", 0.8584, 0.3517, 0.8556], ["O", 0.7921, 0.6836, 0.6833], ["O", 0.6869, 0.3421, 0.6303], ["Er", 0.6987, 0.9475, 0.7126], ["Hf", 0.4603, 0.5654, 0.8858], ["O", 0.3523, 0.6934, 0.9586], ["O", 0.1085, 0.1453, 0.9147], ["O", 0.494, 0.0046, 0.9613], ["O", 0.2744, 0.1834, 0.8612], ["Hf", 0.3309, 0.4401, 0.7665], ["Er", 0.6725, 0.5847, 0.8181], ["O", 0.279, 0.1741, 0.7404], ["O", 0.2229, 0.4736, 0.7354], ["O", 0.1613, 0.815, 0.6315], ["Hf", 0.806, 0.7292, 0.8827], ["O", 0.9842, 0.0331, 0.7816], ["Hf", 0.2599, 0.9698, 0.6611], ["O", 0.6733, 0.8623, 0.9602], ["Hf", 0.5098, 0.8684, 0.6523], ["Er", 0.8876, 0.034, 0.9367], ["O", 0.2143, 0.8996, 0.8594], ["Hf", 0.5398, 0.8223, 0.7747], ["Hf", 0.321, 0.9994, 0.9412], ["O", 0.1651, 0.8505, 0.9649], ["O", 0.6228, 0.0391, 0.6802], ["Hf", 0.4915, 0.2454, 0.8778], ["O", 0.3651, 0.1521, 0.806], ["O", 0.6598, 0.8471, 0.6287], ["O", 0.4715, 0.4479, 0.6301], ["O", 0.9622, 0.9966, 0.6313], ["O", 0.4616, 0.4284, 0.684], ["O", 0.9222, 0.3538, 0.9167], ["O", 0.283, 0.4483, 0.9099], ["Hf", 0.3726, 0.9827, 0.824], ["O", 0.5948, 0.7762, 0.6795], ["O", 0.0301, 0.5038, 0.6288], ["Hf", 0.865, 0.8165, 0.7666], ["O", 0.4785, 0.3974, 0.9058], ["O", 0.4733, 0.4601, 0.7975], ["O", 0.3534, 0.6989, 0.6302], ["O", 0.0945, 0.904, 0.6859], ["O", 0.4685, 0.9263, 0.797], ["O", 0.9167, 0.8773, 0.9127], ["Hf", 0.7812, 0.4277, 0.7594], ["Hf", 0.3491, 0.3105, 0.8256], ["O", 0.3208, 0.1618, 0.9623], ["O", 0.1761, 0.3399, 0.9604], ["O", 0.9748, 0.8932, 0.8603], ["O", 0.6783, 0.3355, 0.9033], ["O", 0.5146, 0.0286, 0.6306], ["O", 0.3423, 0.1352, 0.9095], ["O", 0.6728, 0.7597, 0.786], ["O", 0.9769, 0.2125, 0.7309], ["O", 0.5993, 0.297, 0.7445], ["O", 0.1455, 0.2323, 0.6813], ["Er", 0.661, 0.4931, 0.657], ["O", 0.1764, 0.9059, 0.8039], ["Hf", 0.2591, 0.5865, 0.8242], ["Hf", 0.7137, 0.2244, 0.6606], ["Hf", 0.9813, 0.1757, 0.6531], ["O", 0.9434, 0.4751, 0.7346], ["O", 0.4314, 0.7234, 0.8997], ["O", 0.8564, 0.6114, 0.913], ["Hf", 0.2948, 0.298, 0.9321], ["Er", 0.0685, 0.0572, 0.7125], ["O", 0.1141, 0.6062, 0.8942], ["Er", 0.1485, 0.5052, 0.9356], ["O", 0.0206, 0.5562, 0.9619], ["O", 0.4645, 0.4618, 0.7369], ["O", 0.8789, 0.0071, 0.6801], ["O", 0.7099, 0.0114, 0.7596]]}, "structure_after_r2scan": {"lattice_angstrom": [[9.567, 5.524, 0.0], [-9.567, 5.524, 0.0], [0.0, 0.0, 47.458]], "sites_fractional": [["Ga", 0.0025, 0.501, 0.5915], ["Ga", 0.1645, 0.83, 0.5923], ["Ga", 0.9969, 0.9997, 0.592], ["Ga", 0.1652, 0.3321, 0.5907], ["Ga", 0.3363, 0.6716, 0.5913], ["Ga", 0.3299, 0.162, 0.5916], ["Ga", 0.4956, 0.4943, 0.5915], ["Ga", 0.6657, 0.8347, 0.5898], ["Ga", 0.5033, 0.0068, 0.5916], ["Ga", 0.67, 0.3351, 0.5912], ["Ga", 0.8294, 0.6685, 0.5908], ["Ga", 0.8311, 0.1668, 0.5902], ["N", 0.1688, 0.6684, 0.5775], ["N", 0.332, 0.9977, 0.5785], ["N", 0.1652, 0.1643, 0.5778], ["N", 0.3319, 0.5011, 0.5786], ["N", 0.5009, 0.8386, 0.5775], ["N", 0.4987, 0.3284, 0.578], ["N", 0.6595, 0.6638, 0.5773], ["N", 0.833, 0.0009, 0.5771], ["N", 0.6677, 0.1695, 0.577], ["N", 0.8358, 0.5039, 0.5781], ["N", 0.9998, 0.8345, 0.5786], ["N", 0.9997, 0.3329, 0.5775], ["Ga", 0.1671, 0.6672, 0.5367], ["Ga", 0.3332, 0.9995, 0.537], ["Ga", 0.1664, 0.166, 0.5367], ["Ga", 0.3333, 0.5005, 0.5369], ["Ga", 0.5, 0.8343, 0.5365], ["Ga", 0.4998, 0.3324, 0.5368], ["Ga", 0.6654, 0.666, 0.5364], ["Ga", 0.8337, 0.0004, 0.5363], ["Ga", 0.6666, 0.167, 0.5363], ["Ga", 0.834, 0.5006, 0.5369], ["Ga", 0.0004, 0.8338, 0.537], ["Ga", 0.0001, 0.3336, 0.5366], ["N", 0.0, 0.5, 0.523], ["N", 0.1667, 0.8333, 0.523], ["N", 0.0, 0.0, 0.523], ["N", 0.1667, 0.3333, 0.523], ["N", 0.3333, 0.6667, 0.523], ["N", 0.3333, 0.1667, 0.523], ["N", 0.5, 0.5, 0.523], ["N", 0.6667, 0.8333, 0.523], ["N", 0.5, 0.0, 0.523], ["N", 0.6667, 0.3333, 0.523], ["N", 0.8333, 0.6667, 0.523], ["N", 0.8333, 0.1667, 0.523], ["Ga", 0.0, 0.5, 0.4818], ["Ga", 0.1667, 0.8333, 0.4818], ["Ga", 0.0, 0.0, 0.4818], ["Ga", 0.1667, 0.3333, 0.4818], ["Ga", 0.3333, 0.6667, 0.4818], ["Ga", 0.3333, 0.1667, 0.4818], ["Ga", 0.5, 0.5, 0.4818], ["Ga", 0.6667, 0.8333, 0.4818], ["Ga", 0.5, 0.0, 0.4818], ["Ga", 0.6667, 0.3333, 0.4818], ["Ga", 0.8333, 0.6667, 0.4818], ["Ga", 0.8333, 0.1667, 0.4818], ["N", 0.1667, 0.6667, 0.4683], ["N", 0.3333, 1.0, 0.4683], ["N", 0.1667, 0.1667, 0.4683], ["N", 0.3333, 0.5, 0.4683], ["N", 0.5, 0.8333, 0.4683], ["N", 0.5, 0.3333, 0.4683], ["N", 0.6667, 0.6667, 0.4683], ["N", 0.8333, 1.0, 0.4683], ["N", 0.6667, 0.1667, 0.4683], ["N", 0.8333, 0.5, 0.4683], ["N", 0.0, 0.8333, 0.4683], ["N", 1.0, 0.3333, 0.4683], ["Ga", 0.1667, 0.6667, 0.427], ["Ga", 0.3333, 1.0, 0.427], ["Ga", 0.1667, 0.1667, 0.427], ["Ga", 0.3333, 0.5, 0.427], ["Ga", 0.5, 0.8333, 0.427], ["Ga", 0.5, 0.3333, 0.427], ["Ga", 0.6667, 0.6667, 0.427], ["Ga", 0.8333, 1.0, 0.427], ["Ga", 0.6667, 0.1667, 0.427], ["Ga", 0.8333, 0.5, 0.427], ["Ga", 0.0, 0.8333, 0.427], ["Ga", 1.0, 0.3333, 0.427], ["N", 0.0, 0.5, 0.4135], ["N", 0.1667, 0.8333, 0.4135], ["N", 0.0, 0.0, 0.4135], ["N", 0.1667, 0.3333, 0.4135], ["N", 0.3333, 0.6667, 0.4135], ["N", 0.3333, 0.1667, 0.4135], ["N", 0.5, 0.5, 0.4135], ["N", 0.6667, 0.8333, 0.4135], ["N", 0.5, 0.0, 0.4135], ["N", 0.6667, 0.3333, 0.4135], ["N", 0.8333, 0.6667, 0.4135], ["N", 0.8333, 0.1667, 0.4135], ["Ga", 0.0, 0.5, 0.3723], ["Ga", 0.1667, 0.8333, 0.3723], ["Ga", 0.0, 0.0, 0.3723], ["Ga", 0.1667, 0.3333, 0.3723], ["Ga", 0.3333, 0.6667, 0.3723], ["Ga", 0.3333, 0.1667, 0.3723], ["Ga", 0.5, 0.5, 0.3723], ["Ga", 0.6667, 0.8333, 0.3723], ["Ga", 0.5, 0.0, 0.3723], ["Ga", 0.6667, 0.3333, 0.3723], ["Ga", 0.8333, 0.6667, 0.3723], ["Ga", 0.8333, 0.1667, 0.3723], ["N", 0.1667, 0.6667, 0.3588], ["N", 0.3333, 1.0, 0.3588], ["N", 0.1667, 0.1667, 0.3588], ["N", 0.3333, 0.5, 0.3588], ["N", 0.5, 0.8333, 0.3588], ["N", 0.5, 0.3333, 0.3588], ["N", 0.6667, 0.6667, 0.3588], ["N", 0.8333, 1.0, 0.3588], ["N", 0.6667, 0.1667, 0.3588], ["N", 0.8333, 0.5, 0.3588], ["N", 0.0, 0.8333, 0.3588], ["N", 1.0, 0.3333, 0.3588], ["H", 0.3333, 1.0, 0.3373], ["H", 0.1667, 0.1667, 0.3373], ["H", 0.3333, 0.5, 0.3373], ["H", 0.5, 0.8333, 0.3373], ["H", 0.6667, 0.6667, 0.3373], ["H", 0.6667, 0.1667, 0.3373], ["H", 0.8333, 0.5, 0.3373], ["H", 0.0, 0.8333, 0.3373], ["H", 1.0, 0.3333, 0.3373], ["Ga", 0.0026, 0.5041, 0.9993], ["Ga", 0.166, 0.8307, 0.003], ["Ga", 0.9996, 0.9942, 0.0017], ["Ga", 0.1668, 0.3336, 0.9987], ["Ga", 0.3369, 0.6708, 0.9975], ["Ga", 0.3325, 0.1674, 0.0007], ["Ga", 0.4978, 0.496, 0.9976], ["Ga", 0.6699, 0.8367, 0.9984], ["Ga", 0.5013, 0.0005, 0.0008], ["Ga", 0.6678, 0.3332, 0.9991], ["Ga", 0.8264, 0.6603, 0.0019], ["Ga", 0.8381, 0.1699, 0.0017], ["N", 0.1726, 0.668, 0.014], ["N", 0.3344, 0.0013, 0.0139], ["N", 0.165, 0.166, 0.0133], ["N", 0.3349, 0.5017, 0.0117], ["N", 0.5024, 0.8344, 0.0129], ["N", 0.5013, 0.333, 0.0131], ["N", 0.661, 0.6657, 0.0126], ["N", 0.8349, 0.0003, 0.0138], ["N", 0.6678, 0.1675, 0.0132], ["N", 0.8324, 0.497, 0.0138], ["N", 0.9962, 0.8265, 0.0149], ["N", 0.0044, 0.3373, 0.0137], ["Ga", 0.1679, 0.6661, 0.0547], ["Ga", 0.3339, 0.0006, 0.055], ["Ga", 0.1665, 0.1673, 0.0546], ["Ga", 0.3339, 0.5008, 0.0535], ["Ga", 0.4999, 0.8327, 0.0541], ["Ga", 0.5008, 0.334, 0.0543], ["Ga", 0.6649, 0.6665, 0.0541], ["Ga", 0.8329, 0.9995, 0.0548], ["Ga", 0.6667, 0.1672, 0.0546], ["Ga", 0.8335, 0.4992, 0.0547], ["Ga", 0.9992, 0.8322, 0.0555], ["Ga", 0.0015, 0.3346, 0.0545], ["N", 0.0, 0.5, 0.0682], ["N", 0.1667, 0.8333, 0.0682], ["N", 0.0, 0.0, 0.0682], ["N", 0.1667, 0.3333, 0.0682], ["N", 0.3333, 0.6667, 0.0682], ["N", 0.3333, 0.1667, 0.0682], ["N", 0.5, 0.5, 0.0682], ["N", 0.6667, 0.8333, 0.0682], ["N", 0.5, 0.0, 0.0682], ["N", 0.6667, 0.3333, 0.0682], ["N", 0.8333, 0.6667, 0.0682], ["N", 0.8333, 0.1667, 0.0682], ["Ga", 0.0, 0.5, 0.1094], ["Ga", 0.1667, 0.8333, 0.1094], ["Ga", 0.0, 0.0, 0.1094], ["Ga", 0.1667, 0.3333, 0.1094], ["Ga", 0.3333, 0.6667, 0.1094], ["Ga", 0.3333, 0.1667, 0.1094], ["Ga", 0.5, 0.5, 0.1094], ["Ga", 0.6667, 0.8333, 0.1094], ["Ga", 0.5, 0.0, 0.1094], ["Ga", 0.6667, 0.3333, 0.1094], ["Ga", 0.8333, 0.6667, 0.1094], ["Ga", 0.8333, 0.1667, 0.1094], ["N", 0.1667, 0.6667, 0.1229], ["N", 0.3333, 1.0, 0.1229], ["N", 0.1667, 0.1667, 0.1229], ["N", 0.3333, 0.5, 0.1229], ["N", 0.5, 0.8333, 0.1229], ["N", 0.5, 0.3333, 0.1229], ["N", 0.6667, 0.6667, 0.1229], ["N", 0.8333, 1.0, 0.1229], ["N", 0.6667, 0.1667, 0.1229], ["N", 0.8333, 0.5, 0.1229], ["N", 0.0, 0.8333, 0.1229], ["N", 1.0, 0.3333, 0.1229], ["Ga", 0.1667, 0.6667, 0.1642], ["Ga", 0.3333, 1.0, 0.1642], ["Ga", 0.1667, 0.1667, 0.1642], ["Ga", 0.3333, 0.5, 0.1642], ["Ga", 0.5, 0.8333, 0.1642], ["Ga", 0.5, 0.3333, 0.1642], ["Ga", 0.6667, 0.6667, 0.1642], ["Ga", 0.8333, 1.0, 0.1642], ["Ga", 0.6667, 0.1667, 0.1642], ["Ga", 0.8333, 0.5, 0.1642], ["Ga", 0.0, 0.8333, 0.1642], ["Ga", 1.0, 0.3333, 0.1642], ["N", 0.0, 0.5, 0.1777], ["N", 0.1667, 0.8333, 0.1777], ["N", 0.0, 0.0, 0.1777], ["N", 0.1667, 0.3333, 0.1777], ["N", 0.3333, 0.6667, 0.1777], ["N", 0.3333, 0.1667, 0.1777], ["N", 0.5, 0.5, 0.1777], ["N", 0.6667, 0.8333, 0.1777], ["N", 0.5, 0.0, 0.1777], ["N", 0.6667, 0.3333, 0.1777], ["N", 0.8333, 0.6667, 0.1777], ["N", 0.8333, 0.1667, 0.1777], ["Ga", 0.0, 0.5, 0.2189], ["Ga", 0.1667, 0.8333, 0.2189], ["Ga", 0.0, 0.0, 0.2189], ["Ga", 0.1667, 0.3333, 0.2189], ["Ga", 0.3333, 0.6667, 0.2189], ["Ga", 0.3333, 0.1667, 0.2189], ["Ga", 0.5, 0.5, 0.2189], ["Ga", 0.6667, 0.8333, 0.2189], ["Ga", 0.5, 0.0, 0.2189], ["Ga", 0.6667, 0.3333, 0.2189], ["Ga", 0.8333, 0.6667, 0.2189], ["Ga", 0.8333, 0.1667, 0.2189], ["N", 0.1667, 0.6667, 0.2324], ["N", 0.3333, 1.0, 0.2324], ["N", 0.1667, 0.1667, 0.2324], ["N", 0.3333, 0.5, 0.2324], ["N", 0.5, 0.8333, 0.2324], ["N", 0.5, 0.3333, 0.2324], ["N", 0.6667, 0.6667, 0.2324], ["N", 0.8333, 1.0, 0.2324], ["N", 0.6667, 0.1667, 0.2324], ["N", 0.8333, 0.5, 0.2324], ["N", 0.0, 0.8333, 0.2324], ["N", 1.0, 0.3333, 0.2324], ["H", 0.3333, 1.0, 0.2539], ["H", 0.1667, 0.1667, 0.2539], ["H", 0.3333, 0.5, 0.2539], ["H", 0.5, 0.8333, 0.2539], ["H", 0.6667, 0.6667, 0.2539], ["H", 0.6667, 0.1667, 0.2539], ["H", 0.8333, 0.5, 0.2539], ["H", 0.0, 0.8333, 0.2539], ["H", 1.0, 0.3333, 0.2539], ["Hf", 0.3167, 0.2989, 0.655], ["O", 0.6492, 0.6747, 0.8563], ["Hf", 0.6584, 0.493, 0.9338], ["O", 0.8977, 0.7531, 0.8056], ["Hf", 0.1756, 0.645, 0.6548], ["O", 0.5498, 0.3879, 0.8471], ["O", 0.6453, 0.3261, 0.6849], ["Er", 0.4296, 0.5936, 0.705], ["O", 0.676, 0.3351, 0.9592], ["O", 0.8534, 0.2909, 0.7825], ["O", 0.162, 0.3013, 0.6295], ["O", 0.0912, 0.9174, 0.7477], ["Hf", 0.5226, 0.8517, 0.9349], ["Hf", 0.7513, 0.2317, 0.9341], ["Hf", 0.4821, 0.3053, 0.7148], ["Hf", 0.0662, 0.4221, 0.708], ["Hf", 0.9086, 0.48, 0.8877], ["O", 0.2218, 0.2608, 0.7923], ["Hf", 0.0427, 0.7772, 0.832], ["O", 0.0888, 0.6206, 0.8238], ["O", 0.3372, 0.8497, 0.6736], ["O", 0.0966, 0.3979, 0.8126], ["O", 0.9795, 0.9539, 0.9636], ["O", 0.7962, 0.68, 0.6283], ["O", 0.4944, 0.4593, 0.9588], ["O", 0.3517, 0.4883, 0.8459], ["O", 0.2406, 0.5341, 0.6797], ["O", 0.8515, 0.1828, 0.9631], ["O", 0.5142, 0.7779, 0.7335], ["O", 0.8591, 0.8849, 0.7277], ["O", 0.6472, 0.6483, 0.9105], ["O", 0.6977, 0.0419, 0.9187], ["Hf", 0.1983, 0.0694, 0.7774], ["O", 0.5042, 0.0967, 0.8547], ["Hf", 0.9096, 0.1545, 0.7689], ["O", 0.7919, 0.4733, 0.8004], ["O", 0.1459, 0.8799, 0.913], ["O", 0.9148, 0.2898, 0.6783], ["Hf", 0.802, 0.829, 0.6552], ["O", 0.8048, 0.6442, 0.9628], ["Er", 0.9631, 0.712, 0.7094], ["O", 0.8317, 0.1764, 0.6293], ["O", 0.3553, 0.7622, 0.8439], ["Hf", 0.2944, 0.7835, 0.882], ["O", 0.0519, 0.5998, 0.6893], ["O", 0.3459, 0.1589, 0.6852], ["O", 0.405, 0.9209, 0.9121], ["O", 0.3696, 0.6129, 0.7855], ["O", 0.3031, 0.1361, 0.6313], ["O", 0.842, 0.6299, 0.7493], ["Hf", 0.1472, 0.0249, 0.8854], ["Hf", 0.9771, 0.7915, 0.9416], ["O", 0.8797, 0.6161, 0.858], ["Hf", 0.9286, 0.4191, 0.818], ["O", 0.869, 0.3547, 0.8559], ["O", 0.7969, 0.6788, 0.682], ["O", 0.6929, 0.3454, 0.6299], ["Er", 0.7105, 0.9477, 0.7132], ["Hf", 0.4685, 0.5628, 0.8848], ["O", 0.3546, 0.6904, 0.9577], ["O", 0.1148, 0.1473, 0.913], ["O", 0.4897, 0.9981, 0.9611], ["O", 0.289, 0.1828, 0.86], ["Hf", 0.3417, 0.4183, 0.7638], ["Er", 0.682, 0.5832, 0.817], ["O", 0.2932, 0.2071, 0.7427], ["O", 0.2365, 0.4646, 0.7339], ["O", 0.1671, 0.8214, 0.6316], ["Hf", 0.8135, 0.7302, 0.8813], ["O", 0.9901, 0.0309, 0.7814], ["Hf", 0.2625, 0.9747, 0.6615], ["O", 0.6772, 0.8646, 0.9597], ["Hf", 0.5168, 0.8722, 0.6533], ["Er", 0.8949, 0.0435, 0.9351], ["O", 0.2252, 0.8949, 0.8587], ["Hf", 0.5441, 0.8125, 0.774], ["Hf", 0.3194, 0.9946, 0.9406], ["O", 0.1589, 0.8445, 0.9641], ["O", 0.6351, 0.0408, 0.6806], ["Hf", 0.5032, 0.2447, 0.8772], ["O", 0.379, 0.1515, 0.8048], ["O", 0.6646, 0.8511, 0.6287], ["O", 0.4744, 0.448, 0.6295], ["O", 0.9651, 0.9969, 0.631], ["O", 0.4688, 0.4344, 0.6828], ["O", 0.9332, 0.352, 0.9157], ["O", 0.2913, 0.4487, 0.9088], ["Hf", 0.3832, 0.9823, 0.8229], ["O", 0.6036, 0.7785, 0.6797], ["O", 0.0388, 0.5126, 0.6289], ["Hf", 0.8734, 0.8155, 0.7662], ["O", 0.4845, 0.3947, 0.9049], ["O", 0.487, 0.4524, 0.7953], ["O", 0.359, 0.7058, 0.6302], ["O", 0.0938, 0.9083, 0.6852], ["O", 0.4745, 0.9208, 0.7956], ["O", 0.9072, 0.8805, 0.9118], ["Hf", 0.7931, 0.4268, 0.7591], ["Hf", 0.3645, 0.3125, 0.8252], ["O", 0.3212, 0.1585, 0.9616], ["O", 0.1812, 0.3392, 0.9595], ["O", 0.9857, 0.8934, 0.8596], ["O", 0.6896, 0.3408, 0.9031], ["O", 0.527, 0.0337, 0.6309], ["O", 0.351, 0.1341, 0.9088], ["O", 0.6799, 0.7501, 0.7844], ["O", 0.9808, 0.2019, 0.7311], ["O", 0.6123, 0.301, 0.7428], ["O", 0.1473, 0.237, 0.6817], ["Er", 0.6624, 0.493, 0.6559], ["O", 0.185, 0.9075, 0.8035], ["Hf", 0.2646, 0.5782, 0.8215], ["Hf", 0.7179, 0.2242, 0.6601], ["Hf", 0.9841, 0.1753, 0.6534], ["O", 0.9505, 0.4562, 0.735], ["O", 0.4452, 0.7252, 0.8985], ["O", 0.8652, 0.6168, 0.9124], ["Hf", 0.3014, 0.2974, 0.9313], ["Er", 0.0717, 0.0604, 0.7129], ["O", 0.124, 0.6067, 0.8938], ["Er", 0.1576, 0.5046, 0.9349], ["O", 0.023, 0.5301, 0.9621], ["O", 0.4905, 0.4763, 0.7351], ["O", 0.8846, 0.0078, 0.6803], ["O", 0.7234, 0.0033, 0.7598]]}, "definitions": "The barrier for holes is the channel's valence edge less the insulator's, and that for electrons is the insulator's conduction edge less the channel's. By our own rule, the glass's valence edge passes over one filled level for every 20 anions, which in oxides usually puts it 0.2 to 0.7 eV under the highest, and with nitrogen can put it further. Its conduction edge passes over up to as many empty levels that are spread over fewer than ten atoms.", "run_times": ["r²SCAN and HSE06 on the channel's crystal in our DFT code (4 atoms): 11 s on 16 vCPUs (Intel Xeon).", "melt, quench and vibrations of the glass with PET-MAD, 6 runs (87 atoms): 873 to 2,507 s each on 4 vCPUs (AMD EPYC, Intel Xeon).", "r²SCAN relaxation of the glass in our DFT code, 6 runs (87 atoms): 126 to 917 s each on 16 vCPUs (AMD EPYC, Intel Xeon).", "levels of the glass in our DFT code, once with HSE06 and twice with dielectric-dependent PBE0, 6 runs (87 atoms): 383 to 683 s each on 16 vCPUs (Intel Xeon).", "melt and quench of the insulator on the channel with PET-MAD, 10 runs (293 atoms): 620 to 1,708 s each on 16 vCPUs (AMD EPYC, Intel Xeon).", "r²SCAN relaxation of the stack in our DFT code, 10 runs (383 atoms): 606 to 1,293 s each on 16 vCPUs (Intel Xeon)."]}